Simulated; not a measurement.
{"material": "amorphous Ta₇₆Bi₂₄ oxide", "nominal_atomic_percent": {"Bi": 7.36, "O": 69.33, "Ta": 23.31}, "how_its_cells_were_made": "The learned potential PET-MAD-S 1.6 cooled 6 melts of about 100 atoms (starting temperature 4100 to 4400 K) at 91 to 97 K/ps, with its pressure corrected to DFT's, to 45% of their starting temperature, and then to 300 K in a few ps. VASP, in r²SCAN+rVV10 without spin, then relaxed each glass's atoms and volume at 0 K. Springs kept the hot anions from pairing. So fast a quench leaves more disorder than a real glass has, and the composition may really crystallise or unmix.", "cell": "Number 5 of 6. One cell's values scatter about the glass's.", "atoms_in_the_cell": {"Bi": 7, "O": 68, "Ta": 23}, "structure": {"method": "A learned potential's quench, last relaxed in r²SCAN+rVV10 by our DFT code.", "cubic_cell_side_angstrom": 11.207, "positions_angstrom": {"Bi": [[6.31, 5.97, 10.42], [5.84, 8.86, 1.9], [2.26, 0.73, 6.52], [8.74, 9.23, 4.66], [3.45, 3.35, 10.58], [1.21, 0.81, 2.55], [5.62, 1.61, 7.94]], "O": [[2.08, 8.26, 4.56], [2.59, 4.66, 1.05], [1.01, 7.77, 1.87], [8.81, 9.56, 11.01], [6.55, 6.28, 5.29], [6.44, 1.59, 1.58], [11.0, 3.44, 5.24], [8.8, 0.13, 2.18], [8.71, 4.74, 1.71], [7.51, 3.05, 9.28], [3.99, 1.82, 5.75], [1.82, 7.46, 8.12], [2.28, 4.26, 6.52], [3.94, 0.3, 7.81], [4.21, 3.23, 8.27], [4.02, 8.55, 8.8], [5.94, 3.98, 0.15], [3.08, 2.55, 3.25], [7.34, 7.9, 8.9], [3.12, 5.5, 9.15], [6.2, 2.36, 4.04], [8.24, 0.78, 4.95], [0.04, 9.38, 6.85], [8.96, 2.88, 6.76], [1.13, 0.63, 8.7], [11.01, 4.83, 7.77], [3.57, 6.53, 6.18], [11.03, 4.37, 0.53], [1.46, 3.52, 9.63], [0.98, 6.6, 10.36], [4.95, 4.3, 5.84], [4.41, 6.86, 10.94], [6.03, 9.4, 11.0], [8.64, 7.78, 6.2], [11.06, 0.88, 4.15], [2.34, 11.09, 4.38], [7.64, 0.43, 10.5], [10.15, 6.32, 3.23], [5.82, 8.29, 6.73], [10.7, 8.85, 4.04], [2.75, 9.62, 6.66], [11.11, 9.2, 9.52], [0.6, 3.1, 2.58], [0.35, 6.74, 5.75], [6.55, 10.54, 3.25], [10.47, 0.71, 6.76], [4.09, 4.84, 3.56], [9.45, 5.32, 9.75], [9.96, 7.35, 0.6], [8.7, 2.31, 0.5], [4.82, 10.22, 5.43], [9.11, 2.54, 3.32], [3.94, 9.96, 2.47], [8.78, 10.2, 8.27], [6.14, 10.49, 8.35], [11.04, 10.19, 0.9], [4.61, 7.81, 3.83], [1.45, 5.5, 3.89], [5.56, 5.87, 7.94], [8.06, 8.05, 3.01], [2.18, 1.65, 11.2], [8.09, 5.36, 7.57], [10.89, 1.53, 0.81], [2.17, 8.74, 10.96], [10.36, 2.98, 9.44], [7.06, 6.81, 1.01], [5.29, 1.6, 10.07], [10.24, 0.5, 9.87]], "Ta": [[6.75, 2.28, 11.06], [9.87, 3.24, 1.71], [9.84, 1.77, 5.3], [8.94, 3.84, 8.36], [0.04, 4.97, 10.0], [1.41, 8.21, 6.54], [9.32, 0.15, 0.36], [4.77, 6.23, 4.79], [4.7, 9.64, 7.39], [10.54, 10.6, 8.25], [8.8, 6.67, 1.85], [3.97, 4.98, 7.55], [2.18, 4.19, 2.73], [0.6, 4.84, 6.11], [0.62, 1.76, 10.12], [0.5, 7.34, 3.56], [4.57, 3.0, 4.49], [7.23, 6.97, 7.09], [7.35, 9.67, 9.73], [7.37, 0.96, 3.19], [2.94, 7.41, 9.88], [0.26, 8.56, 0.07], [3.53, 9.61, 4.22]]}}, "density": {"method": "The volume that VASP's r²SCAN+rVV10 gave after the learned potential's quench.", "known_error": "It was 4% from the measured density (root mean square) in 45 oxide glasses and dense films.", "g_per_cm3": 7.92}, "thermal_conductivity": {"method": "Calculated by the harmonic theory of Allen and Feldman, in r²SCAN+rVV10 without spin, by our plane-wave PAW DFT code. That relaxed the cell's atoms again at its volume, to 0.003 eV/Å, and found its force constants by perturbation theory, at 500 eV and Γ. They were interpolated to 4×4×4 wavevectors, with the long-ranged forces of the Born charges. A mode's diffusivity sums its couplings to the others by the heat flux, and we gave that sum's delta function a Gaussian's standard deviation of 1 meV, which is four spacings of the lower half of the modes. The modes have Bose–Einstein statistics, and the structure is frozen at every temperature. Anharmonicity, the long free paths of sound waves, any electrons' heat and a film's interfaces are left out.", "known_error": "It usually reads low, and it failed its check on films. For about 55 bulk oxide glasses at room temperature, it gave a median 0.8 of the measured value, and 0.65 to 1.1 for eight in ten. About a quarter of those were measured as diffusivities, which we multiplied by our own heat capacities. For 19 oxide and nitride films the median was 0.8 too, but that range was 0.5 to 1.6, and it predicted the changes between one laboratory's films no better than assuming none. In–Zn and In–Ga–Zn oxides read 0.45 to 0.75, and no oxide of Hf or Zr could be checked. Other temperatures are nearly unchecked, and the cold values can be much lower still, as Si₃N₄'s was at 100 K.", "at_300_k_w_per_m_k": 0.617, "along_x_y_and_z_at_300_k_w_per_m_k": [0.599, 0.607, 0.644], "by_temperature_w_per_m_k": {"100 K": 0.313, "150 K": 0.427, "200 K": 0.51, "250 K": 0.571, "300 K": 0.617, "400 K": 0.677, "500 K": 0.712, "600 K": 0.733}}, "dielectric_response": {"method": "Perturbation theory in r²SCAN+rVV10 by our DFT code, on a shifted 2×2×2 mesh, with the ions' part from the harmonic modes at Γ. One soft mode can dominate that part in a cell.", "known_error": "These weren't themselves checked against measurements. In 356 oxide cells both constants were a median 2% above those of a method in VASP, whose static constant erred by about 25% against measured oxides. That one was 1.6 to 1.8 times too high for five of nine films with much La or Zr, and only 0.4 to 0.6 of the four highest measured constants, those of Nb₂O₅, SrTa₂O₆, LaLuO₃ and a bismuth borate.", "electronic_dielectric_constant": 4.5, "static_dielectric_constant": 24.0, "mean_born_charges_e": {"Bi": 4.47, "O": -2.54, "Ta": 6.16}}, "run_times": ["r²SCAN+rVV10 relaxation, perturbation theory with a field and Allen–Feldman sums in our DFT code (98 atoms): 543 s on 16 vCPUs (AMD EPYC)."]}